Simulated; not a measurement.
{"formula": "Tl2Ac2NpS6", "space_group": "C2/m", "property": "Bader charges", "method": {"name": "r²SCAN+rVV10, with Bader's analysis of the density", "program": "our DFT code", "known_error": "In our tests on over 100 crystals, our DFT code's and VASP's mean charges of an element differed by 0.01 e in the median, and by about 0.3 e at most, in perchlorates, where our DFT code's match a calculation with all the electrons."}, "notes": ["A Bader charge is not an oxidation state: in a salt it's usually smaller, and in an alloy it also counts how the atoms share the space.", "Our own script averages the atoms' charges, and gives any maximum of the density on a bond between two like atoms of a non-metal or metalloid to those atoms.", "The values leave out spin–orbit coupling.", "The remaining notes are on the crystal's structure and ground state.", "A partly filled 5f shell has several states in r²SCAN, and a calculation can end in one that is up to 0.1 eV per atom above the lowest, with another gap and another ranking of the magnetic orders.", "The ground state's moments on neptunium are the spins alone, without the orbital moments that spin–orbit coupling brings. The real moments on neptunium, and their order, may be quite different, or they may vanish.", "r²SCAN puts the filled 5f levels of neptunium too high and the empty ones too low, so the real gap may be much wider than r²SCAN's.", "With spin–orbit coupling a gap in r²SCAN+rVV10 is usually too narrow, so it needn't be nearer the real one than the gap without.", "r²SCAN+rVV10 can choose the wrong magnetic order, or give one to a crystal that really has none."], "values": {"mean_charges_e": {"Tl": 0.6, "Ac": 2.07, "Np": 2.04, "S": -1.23}, "mean_basin_volumes_Å3": {"Tl": 32.9, "Ac": 25.2, "Np": 19.4, "S": 33.5}}, "structure": {"cell": {"a": 7.494, "b": 12.82, "c": 7.643, "beta": 109.13}, "sites": [["Tl", "4g", 0, 0.1685, 0], ["Ac", "4h", 0, 0.3347, 0.5], ["Np", "2c", 0, 0, 0.5], ["S", "4i", 0.2301, 0, 0.2893], ["S", "8j", 0.2211, 0.1548, 0.7029]], "relaxed_in": "r²SCAN+rVV10", "starting_structure": "a calculated one from the Alexandria database"}, "ground_state": {"method": "r²SCAN+rVV10", "program": "our DFT code", "energy_above_hull_meV_per_atom": 122, "magnetic_order": "antiferromagnetic"}, "notes_on_the_results": {"notes": ["The basins leave out 3% of the cell, where the density is under 0.001 electrons per bohr³."]}, "run_times": {"this_property": ["Our DFT code, r²SCAN+rVV10 single point with Bader charges (22 atoms, 60 k-points, spin-polarised): 8.5 min on 16 vCPUs (Intel Xeon)."]}}